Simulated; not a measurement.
{"formula": "MnTa2Te6", "space_group": "C2/m", "property": "orbital make-up of the electronic states", "method": {"name": "r²SCAN+rVV10, with Löwdin's projections of the states", "program": "our DFT code", "known_error": "In our tests on 61 crystals, our DFT code and VASP agreed within 0.05 eV on a centre and 1 point on a share nine times in ten, but another choice of orbitals often changes a share by 10 to 60% of itself, and typically moves a centre by 0.1 eV, or by 0.3 for an early metal's d and 0.7 for a metal's p."}, "notes": ["Our DFT code projects the states on free atoms' orbitals, made orthogonal by Löwdin's method, and our own script averages over energy, so counts and shares are approximate.", "A shell's centre is the mean energy of the middle 80% of its filled states, over all its element's atoms, and its marks are the means around their 10% and 90% points. Its count includes its share of the bonds, so a formally empty shell has one too.", "Energies are from the Fermi level, and states are counted down to −12 eV, or −17 for Ta 5d, Te 5s and Te 5p. A shell may have gaps between its marks, so its centre is a mean and needn't be a level. Weight in a distant band can pull a mark far out, and the centre too.", "Densities of states are of both spins, and are converged to about 5%, except beside narrow peaks and in dips. Those at the Fermi level are averaged over about 0.1 eV, so beside a steep edge they take in its tail.", "The rest of the states lies in shells that aren't named, such as most elements' outer s, or in no orbital, as between the atoms. Most metals' empty p shells aren't projected on, so their neighbours' counts and shares take in part of that weight.", "These states are calculated without spin–orbit coupling, which would split Ta 5d and Te 5p.", "The remaining notes are on the crystal's structure and ground state.", "r²SCAN+rVV10 can give a metal moments that are too large, or that the real one lacks, and can choose the wrong order."], "caution": "The crystal's structure or ground state is in some doubt; see the notes after the results.", "structure": {"cell": {"a": 14.704, "b": 3.66, "c": 9.34, "beta": 106.9}, "sites": [["Mn", "2a", 0, 0, 0], ["Ta", "4i", 0.3107, 0, 0.6299], ["Te", "4i", 0.0366, 0, 0.3018], ["Te", "4i", 0.3249, 0, 0.3416], ["Te", "4i", 0.3601, 0, 0.9529]], "relaxed_in": "r²SCAN+rVV10", "starting_structure": "a calculated one from the Alexandria database"}, "values": {"filled_shells": {"Mn 3d": {"electrons_per_atom": 5.5, "centre_eV": -3.34, "lower_mark_eV": -4.6, "upper_mark_eV": -1.7}, "Ta 5d": {"electrons_per_atom": 4.1, "centre_eV": -2.4, "lower_mark_eV": null, "upper_mark_eV": -0.3}, "Te 5s": {"electrons_per_atom": 1.8, "centre_eV": -11.35, "lower_mark_eV": -12.4, "upper_mark_eV": -7.6}, "Te 5p": {"electrons_per_atom": 4.3, "centre_eV": -2.98, "lower_mark_eV": -5.1, "upper_mark_eV": -1.0}}, "states_at_the_fermi_level_per_eV_per_atom": 0.41, "mean_states_per_eV_per_atom_in_ranges_from_the_fermi_level": {"−1.5 to 0 eV": 0.61, "−0.3 to 0 eV": 0.52, "0 to 0.3 eV": 0.41, "0 to 1.5 eV": 0.47}, "shares_at_the_fermi_level_percent": {"Ta 5d": 47, "Te 5p": 44, "Mn 3d": 5, "Te 5s": 2, "the rest": 3}, "states_at_the_fermi_level_per_eV_per_atom_of_its_element": {"Mn 3d": 0.17, "Ta 5d": 0.86, "Te 5s": 0.01, "Te 5p": 0.27}}, "ground_state": {"method": "r²SCAN+rVV10", "program": "our DFT code", "energy_above_hull_meV_per_atom": 21, "magnetic_order": "antiferromagnetic", "kind_of_order_is_decided_in_this_method": false}, "notes_on_the_results": {"notes": ["Part of Ta 5d lies far down, among the s bands, which pull its lower mark down to −7.1 eV, so that isn't given as a value.", "Within 1.5 eV of the Fermi level the density of states, per eV and atom and averaged over about 0.1 eV, is highest (0.82) at the lower end of that range. Within 1.5 eV of the Fermi level it is lowest (0.36) at +1.05 eV.", "The remaining notes are on the crystal's structure and ground state.", "The magnetic order is undecided, since the lowest states are too close to rank with confidence.", "In its magnetic order, a distortion shifts atoms by up to 0.03 Å, which is averaged out in the structure that is given."]}, "run_times": {"this_property": ["Our DFT code, r²SCAN+rVV10 single point with density of states (36 atoms, 60 k-points, 324-point k-mesh for the density of states, spin-polarised): 13 min on 16 vCPUs (AMD EPYC)."]}}